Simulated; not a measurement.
{"formula": "La2RuIr3Sb4", "space_group": "P-4m2", "property": "Mössbauer parameters", "of": {"nucleus": "99Ru"}, "method": {"name": "r²SCAN", "program": "dft", "known_error": "In our tests its isomer shifts missed 11 measured ones by 0.06 mm/s on average, of a range of 1.9."}, "notes": ["The parameters are for atoms at rest. Velocities are for the γ ray of 89.4 keV. The coupling is eQVzz, for the excited level's tabulated quadrupole moment Q of +231 mb (Stone, IAEA, INDC(NDS)-0833, 2021).", "The isomer shift is against Ru metal, from the density at the nucleus by a straight line that is fitted to the measured shifts of 11 sites. Four of those are complex ions, which we calculated in salts of our own choice. We haven't compared this nucleus's calculated couplings with measured ones.", "Spin–orbit coupling is left out, which can move the gradients at and beside Ir and Sb. In our tests it moved some heavy elements' by next to nothing, and Bi's in Bi₂Se₃ by over half."], "values": {"sites": {"Ru": {"isomer_shift_mm_per_s": -0.69, "quadrupole_coupling_mm_per_s": -0.63, "Vzz_1e21_V_per_m2": -8.12, "asymmetry": 0, "Vzz_axis": "along c"}}}, "structure": {"cell": {"a": 4.536, "c": 10.581}, "sites": [["La", "2g", 0, 0.5, 0.2491], ["Ru", "1a", 0, 0, 0], ["Ir", "1b", 0.5, 0.5, 0], ["Ir", "2g", 0, 0.5, 0.6229], ["Sb", "1c", 0.5, 0.5, 0.5], ["Sb", "1d", 0, 0, 0.5], ["Sb", "2g", 0, 0.5, 0.869]], "relaxed_in": "r²SCAN", "starting_structure": "a calculated one from the Alexandria database"}, "ground_state": {"method": "r²SCAN", "program": "dft", "energy_above_hull_meV_per_atom": 23, "magnetic_order": "none"}, "notes_on_the_results": {"notes": ["By Löwdin's projections, Ru's d orbitals hold 7.58 electrons, and dxy + dx²−y² − (dxz + dyz)/2 − dz² is −0.28, with z along the axis of Vzz. These counts move charge from anions to cations, so they compare only between sites with like neighbours, and to about 0.03 electron. A positive imbalance makes Vzz more positive, but uneven p orbitals, which aren't counted, often outweigh it."]}, "run_times": {"this_property": ["r²SCAN single point with electric field gradients (10 atoms, 1,800 k-points): 30 s on 16 vCPUs (AMD EPYC).", "r²SCAN single point with electric field gradients (10 atoms, 800 k-points): 48 s on 4 vCPUs (AMD EPYC).", "r²SCAN single point (10 atoms, 384 k-points): 53 s on 4 vCPUs (AMD EPYC).", "Together these used 15 vCPU-minutes."]}}